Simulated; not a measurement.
{"formula": "Ce2N2Se", "space_group": "P-3m1", "property": "electronic permittivity and Born charges", "method": {"name": "HSE06 perturbation theory, with the ions held, on the structure from r²SCAN", "program": "dft", "known_error": "In our tests of HSE06 on 19 crystals without moments, the electronic permittivity was typically 2% from the measured one, and at worst 35% too low."}, "notes": ["The indices and the reflectance, at normal incidence, hold well below the gap and above the vibrations, and the polarisability is by Clausius and Mossotti's relation. A single permittivity is a mean over directions, and the single index and the reflectance follow from the mean electronic permittivity. The principal indices are listed lowest first, and the birefringence is their spread.", "Tensors have x along a and y in the plane of a and b, and a Born tensor is that of the atom at its site's listed position, with a row for each direction of the field.", "The structure's stability wasn't tested in HSE06.", "The remaining notes are on the crystal's structure and ground state.", "The gap in r²SCAN is typically 20 to 30% too narrow, by our tests."], "caution": "Some of these results are doubtful; see the notes after them.", "structure": {"cell": {"a": 3.929, "c": 6.984}, "sites": [["Ce", "2d", "1/3", "2/3", 0.2972], ["N", "2d", "1/3", "2/3", 0.6239], ["Se", "1a", 0, 0, 0]], "relaxed_in": "r²SCAN", "starting_structure": "a calculated one from the Materials Project"}, "values": {"electronic_permittivity": 9.64, "refractive_index": 3.1, "principal_refractive_indices": [3.082, 3.082, 3.149], "birefringence": 0.067, "reflectance_below_the_gap": 0.263, "electronic_polarisability_Å3_per_formula_unit": 16.5, "electronic_permittivity_tensor": [[9.5, 0, 0], [0, 9.5, 0], [0, 0, 9.92]], "born_charges_e": [{"site": "Ce", "mean": 5.79, "tensor": [[5.8, 0, 0], [0, 5.8, 0], [0, 0, 5.76]]}, {"site": "N", "mean": -4.37, "tensor": [[-4.63, 0, 0], [0, -4.63, 0], [0, 0, -3.85]]}, {"site": "Se", "mean": -2.84, "tensor": [[-2.34, 0, 0], [0, -2.34, 0], [0, 0, -3.82]]}]}, "ground_state": {"method": "r²SCAN", "program": "dft", "energy_above_hull_meV_per_atom": 0, "magnetic_order": "none"}, "notes_on_the_results": {"notes": ["Where the gap without exact exchange is narrow or closed, as it is here, HSE06's electronic permittivity can be far off."]}, "run_times": {"this_property": ["HSE06 single point (5 atoms, 144 k-points): 25 s on 16 vCPUs (AMD EPYC).", "HSE06 DFPT permittivity and Born charges with their ground state (5 atoms, 144 k-points, 144-point k-mesh for the field's response in a reduced basis, 400-point k-mesh for the sum of the electric susceptibility, 18-point k-mesh for the exact exchange in that response): 5.4 min on 16 vCPUs (AMD EPYC).", "Together these used 93 vCPU-minutes."]}}